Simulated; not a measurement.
{"formula": "BiTa7O19", "space_group": "P-6c2", "property": "point defect", "of": {"defect": "Pb on Bi's site"}, "method": {"name": "DD-RSH-CAM supercell at one k-point, with the atoms held where r²SCAN left them after a search in PBEsol, and corrected for its size", "program": "VASP 6.6.1, with our DFT code for the band gap and the permittivities, and pydefect 0.10.1 for the correction", "known_error": "Four deep acceptors' levels were 0.4 to 1.2 eV deeper than measured."}, "notes": ["Charges from +1 to −1 were calculated, in a supercell of 162 atoms whose images lie 10.8 Å apart. There, at one mean-value k-point, away from Γ, VASP relaxed nine defect structures with PBEsol, and then, with r²SCAN, the best at each charge that the defect held. A relaxation stops, often at its first step in the second functional, once it is predicted to gain under 4 meV more in the first or 8 meV in the second, and that gain is counted. One that runs out of steps may have up to 50 meV left. The size correction (after Kumagai and Oba) uses a static permittivity of 40 to 75 by axis.", "Spin–orbit coupling is left out, and could move a level in the 6p shell of Pb by half an eV or more, though hardly one in its 6s shell.", "Only the nearest neighbours are listed, so longer bonds may be left out.", "The remaining notes are on the crystal's structure and ground state.", "With spin–orbit coupling a gap in r²SCAN is usually too narrow, so it needn't be nearer the real one than the gap without."], "caution": "Some of these results are doubtful; see the notes after them.", "structure": {"cell": {"a": 6.226, "c": 20.055}, "sites": [["Bi", "2a", 0, 0, 0], ["Ta", "2c", "1/3", "2/3", 0], ["Ta", "12l", 0.0266, 0.3341, 0.1564], ["O", "4g", 0, 0, 0.134], ["O", "4h", "1/3", "2/3", 0.1669], ["O", "6k", 0.0437, 0.2922, 0.25], ["O", "12l", 0.0991, 0.3832, 0.0571], ["O", "12l", 0.4209, 0.0875, 0.6537]], "relaxed_in": "r²SCAN", "starting_structure": "a measured one from the Crystallography Open Database"}, "values": {"host_band_gap_eV": 5.24, "stable_charges": null, "transition_levels": [{"charges": "+1/-1", "above_valence_band_eV": null, "below_conduction_band_eV": null}]}, "ground_state": {"method": "r²SCAN", "program": "our DFT code", "energy_above_hull_meV_per_atom": 0, "magnetic_order": "none"}, "notes_on_the_results": {"notes": ["VASP then ran DD-RSH-CAM on four of the defect's structures and on the perfect cell, with the atoms held. Those are the states that were stable in r²SCAN or might become so, and the hybrid hasn't tested any other charge. The valence-band top is the perfect cell's highest level, moved by r²SCAN's step from its k-point to the true top, and the gap of 5.2 eV is DD-RSH-CAM's by our DFT code. These values leave out spin–orbit coupling, which narrows the ground state's gap by 0.31 eV. DD-RSH-CAM's share of exact exchange falls from 100% at short range to 18% at long range, which is the inverse of the crystal's electronic permittivity, and is half way between at 0.4 Å. Where a band edge is made of d levels whose shell isn't full, DD-RSH-CAM's gap can be far too wide: by 1 to 3 eV in the monoxides from MnO to NiO (Liu et al., 2020, J. Phys.: Condens. Matter 32, 015502). In our tests it is 0.7 eV too wide in TiO₂, whose shell is empty, and in LiCoO₂, whose cobalt has no moment, it is 6.5 eV where HSE06 gives 4.2.", "The study in r²SCAN has these doubts. At a charge of +1, but for the move of the valence-band top to HSE06's, holes are bound hardly more deeply than in the perfect crystal, if at all, and may lie on the host. So that charge isn't counted. Whether a charge more positive than −1 is stable isn't known, since that turns on an energy that this method can't give. The hybrid ran only on its structures, so a level beside a charge of +1 isn't settled here either.", "As the Fermi level rises through the gap, the defect's charge seems to go from +1 to −1. (+1/−1) isn't settled, and came out 1.67 eV above the valence-band top and 3.57 eV below the conduction-band bottom. It takes more than one electron at once (negative U), and there the charge 0 lies 0.24 eV higher.", "Counting from the valence-band top, the study from r²SCAN's energies, in HSE06's gap of 4.4 eV, has (+1/−1) at 1.19 eV. That puts (+1/−1) 3.22 eV below HSE06's conduction-band bottom. Not all of that study's levels are settled.", "At a charge of −1, it has 8 O at 2.52 to 2.70 Å, where Bi had 8 O at 2.43 to 2.69 Å. At a charge of +1, it has 8 O at 2.29 to 2.81 Å, where Bi had 8 O at 2.43 to 2.69 Å.", "The remaining notes are on the crystal's structure and ground state.", "The ground state's band edges weren't searched for again with spin–orbit coupling, so its gap with that may be too wide.", "Without spin–orbit coupling, a wide gap in r²SCAN of an oxide of Bi is typically within about 10% of the measured edge of absorption."]}, "run_times": {"this_property": ["Our DFT code, r²SCAN DFPT permittivity and Born charges with their ground state (54 atoms, 32 k-points, further k-points of its own for the field's response): 81 s on 16 vCPUs (AMD EPYC).", "Our DFT code, RPA@r²SCAN dielectric matrix at one q-point with its ground state (54 atoms, 4 k-points, 2,809 empty bands, 100 eV screening cutoff): 5.5 min on 16 vCPUs (AMD EPYC).", "Our DFT code, DD-RSH-CAM single point (54 atoms, 9 k-points): 3.9 min on 16 vCPUs (AMD EPYC).", "Our DFT code, DD-RSH-CAM's screened stand-in single point with band energies (54 atoms, 9 k-points, bands at 1 k-point): 4.1 min on 16 vCPUs (AMD EPYC).", "Our DFT code, r²SCAN single point (54 atoms, 32 k-points): 49 s on 4 vCPUs (AMD EPYC).", "Our DFT code, HSE06 single point with band energies (54 atoms, 9 k-points, bands at 1 k-point): 3.2 min on 16 vCPUs (AMD EPYC).", "Our DFT code, r²SCAN single point with band energies (54 atoms, 50 k-points, bands at 4 k-points): 45 s on 4 vCPUs (Intel Xeon 6975P-C).", "Our DFT code, r²SCAN DFPT Γ-point phonons, permittivity and Born charges with their ground state (54 atoms, 32 k-points, further k-points of its own for the field's response): 8.1 min on 16 vCPUs (AMD EPYC).", "pydefect, finite-size charge corrections, 17 runs: 2 to 5 s each on 4 vCPUs, summing to 57 s.", "Its runs, timed or not, include those on the perfect crystal, and the semilocal search for the defect's structures."]}}